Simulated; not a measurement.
{"formula": "Sr2RhAg3Sn4", "space_group": "P-4m2", "property": "Bader charges", "method": {"name": "r²SCAN, with Bader's analysis of the density", "program": "our DFT code", "known_error": "In our tests on over 100 crystals, our DFT code's and VASP's mean charges of an element differed by 0.01 e in the median, and by about 0.3 e at most, in perchlorates, where our DFT code's match a calculation with all the electrons."}, "notes": ["Sites are numbered by element in the order of the structure's list, and are given only where an element's atoms differ by 0.05 e or more.", "A Bader charge is not an oxidation state: in a salt it's usually smaller, and in an alloy it also counts how the atoms share the space.", "Our own script averages the atoms' charges, and gives any maximum of the density on a bond between two like atoms of a non-metal or metalloid to those atoms.", "Electrons between the atoms, as in an electride, count as an atom's unless the density has a maximum there.", "The values leave out spin–orbit coupling."], "structure": {"cell": {"a": 4.663, "c": 11.37}, "sites": [["Sr", "2g", 0, 0.5, 0.2406], ["Rh", "1a", 0, 0, 0], ["Ag", "1b", 0.5, 0.5, 0], ["Ag", "2g", 0, 0.5, 0.6437], ["Sn", "1c", 0.5, 0.5, 0.5], ["Sn", "1d", 0, 0, 0.5], ["Sn", "2g", 0, 0.5, 0.8828]], "relaxed_in": "r²SCAN", "starting_structure": "a calculated one from the Alexandria database"}, "values": {"mean_charges_e": {"Sr": 1.43, "Rh": -0.84, "Ag": -0.57, "Sn": -0.08}, "charges_of_unlike_sites_e": {"Ag1": -0.47, "Ag2": -0.62, "Sn1": -0.12, "Sn2": -0.13, "Sn3": -0.03}, "mean_basin_volumes_Å3": {"Sr": 20.5, "Rh": 24.7, "Ag": 24.4, "Sn": 27.1}}, "ground_state": {"method": "r²SCAN", "program": "our DFT code", "energy_above_hull_meV_per_atom": 75, "magnetic_order": "none"}, "run_times": {"this_property": ["Our DFT code, r²SCAN single point with Bader charges (10 atoms, 384 k-points): 51 s on 4 vCPUs (AMD EPYC)."]}}